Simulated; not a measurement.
{"formula": "LiLa2CuO2S2", "space_group": "P-4m2", "property": "refractive index and optical absorption", "method": {"name": "r²SCAN by independent particles, moved to HSE06's gap, without excitons, local fields, phonons or spin–orbit coupling", "program": "dft", "known_error": "In our tests on 54 crystals with direct gaps over 1.2 eV, it missed the refractive index measured below the gap by 3% on average, while Abbe numbers were about a quarter too high, and absorption near the edge was often only half the measured."}, "notes": ["r²SCAN misplaces the f levels of La, so the transitions from or to them are unreliable.", "The onsets share the error of HSE06's gap. In our tests on 80 compounds of Cu or Ag, HSE06 missed the measured gap by 0.35 eV on average, and was usually too narrow.", "The remaining notes are on the crystal's structure and ground state.", "r²SCAN puts Cu's and Ag's filled d levels too high, so such a compound's gap is typically 0.6 to 1.1 eV too narrow, and can close."], "values": {"refractive_index_at_long_wavelengths": 2.31, "electronic_permittivity": 5.35, "refractive_index_at_589_nm": 2.41, "refractive_index_at_589_nm_by_polarisation": {"across c": 2.44, "along c": 2.35}, "birefringence_at_long_wavelengths": 0.073, "birefringence_at_589_nm": 0.094, "abbe_number": 17, "onset_of_direct_absorption_at_1_per_μm_eV": 3.37, "onset_above_band_gap_eV": 0.04, "onset_of_direct_absorption_at_10_per_μm_eV": 4.0, "direct_absorption_at_589_nm_per_μm": 0, "efficiency_of_an_ideal_solar_cell_0.5_μm_thick_by_direct_absorption_percent": 1.9}, "structure": {"cell": {"a": 3.998, "c": 8.562}, "sites": [["Li", "1a", 0, 0, 0], ["La", "2g", 0, 0.5, 0.3531], ["Cu", "1b", 0.5, 0.5, 0], ["O", "1c", 0.5, 0.5, 0.5], ["O", "1d", 0, 0, 0.5], ["S", "2g", 0, 0.5, 0.8434]], "relaxed_in": "r²SCAN", "starting_structure": "a calculated one from the Open Quantum Materials Database"}, "ground_state": {"method": "r²SCAN", "program": "dft", "energy_above_hull_meV_per_atom": 0, "magnetic_order": "none"}, "notes_on_the_results": {"notes": ["Every transition is moved up by 0.92 eV, which makes the least direct gap 3.33 eV, as in HSE06. That is also its band gap.", "The transition across r²SCAN's least direct gap, at Γ, is weak: its Kane energy 2|p|²/m is 0.67 eV, as a mean over polarisations (1.0 across c and 0.00 along c). That is summed over the 2 transitions within about 0.03 eV of the lowest. The first transition at that point whose mean Kane energy is 1 eV or more lies 0.15 eV higher.", "Some polarisation reaches 1 per μm at 3.36 eV, and at 3.68 eV all of them do, a spread of 0.32 eV. By axis, it is first reached at 3.36 eV across c and 3.68 eV along c.", "Up to 10 eV, the mean ε₂, smoothed by 0.1 eV, has peaks of 5.7 at 5.2 eV and 8.6 at 7.5 eV."]}, "run_times": {"this_property": ["HSE06 single point with band energies (8 atoms, 64 k-points, bands at 1 k-point): 14 s on 16 vCPUs (Intel Xeon).", "r²SCAN single point with independent-particle optics (8 atoms, 128 k-points, 87 bands, k·p interpolation between the k-points): 39 s on 4 vCPUs (AMD EPYC).", "r²SCAN single point with independent-particle optics (8 atoms, 128 k-points, 1 k-point for the optics, 37 empty bands): 14 s on 4 vCPUs (AMD EPYC).", "Together these used 7.3 vCPU-minutes."]}}